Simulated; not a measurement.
{"formula": "Ca2Co2RhIr2B4", "space_group": "Fmmm", "property": "relaxed structure and formation energy", "method": {"name": "r²SCAN", "program": "dft", "known_error": "On alloys and other crystals with few anions or none in our tests, it missed measured formation enthalpies by 0.05 eV per atom and volumes by 1.5% on average. Its competing phases and elements may have used any of our builds. Put on one zero, their energies agreed within 0.13 meV per atom in nine of ten, but about one magnetic run in fifty ended in another state."}, "notes": ["A learned potential took the relaxation's first steps, and DFT finished it. No distortion of lower symmetry was looked for, except any that an order of spins or orbitals brings, so the crystal may be unstable against one.", "The values with spin–orbit coupling rest on a further run, with no atom moved. All the others leave it out.", "The hull is built from a list of measured and predicted phases of these elements, in the same method. Most of those were relaxed by a learned potential and then loosely by DFT, which in a few left the potential's cell as it was.", "In our tests the cohesive energies of 22 transition metals missed by 0.4 eV per atom on average, and a compound carries its elements' errors in proportion.", "The states at the Fermi level are averaged over about 0.1 eV.", "Our list of phases has no other structure of this formula, so none was compared.", "r²SCAN puts the magnetic metals Cr, Fe and Co too low in energy beside many of their compounds, so one that has been made can seem unstable, most of all where that element is among its competing phases. In our tests, the formation energies of CoSb, Co₂P, Zr₂Co, HfCo₂, FeGe, FeSi and Cr₃Si lay about 0.1 to 0.2 eV per atom above measured ones, but those of Pt's alloys with Cr or Fe (CrPt₃, FePt, FePt₃ and Fe₃Pt) lay about as far below."], "values": {"formation_energy_eV_per_atom": -0.534, "energy_above_hull_meV_per_atom": 56, "cohesive_energy_eV_per_atom": 5.81, "band_gap_eV": 0.0, "states_at_fermi_level_per_eV_per_atom": 0.41, "unenhanced_sommerfeld_coefficient_mJ_per_K2_per_mol_of_atoms": 0.96, "density_g_per_cm3": 8.43, "volume_Å3_per_atom": 13.05, "magnetic_order": "none", "formation_energy_with_spin_orbit_eV_per_atom": -0.528, "band_gap_with_spin_orbit_eV": 0.0, "states_at_fermi_level_with_spin_orbit_per_eV_per_atom": 0.41, "dimensions_of_bonding": 3, "is_polar": false, "nearest_neighbours_Å": {"Co–B": 2.07, "Ir–B": 2.09, "Rh–B": 2.12, "Ca–Ir": 3.02}, "neighbours": {"Ca": "4 Ir at 3.02 Å, 8 B (2 at 3.03, 4 at 3.16 and 2 at 3.26 Å), 2 Rh at 3.11 Å, 3 Ca (1 at 3.14 and 2 at 3.55 Å) and 4 Co at 3.20 Å", "Co": "4 B at 2.07 Å, 2 Co at 2.69 Å, 2 Ir at 2.73 Å, 2 Rh at 2.79 Å and 4 Ca at 3.20 Å", "Rh": "4 B at 2.12 Å, 4 Co at 2.79 Å and 4 Ca at 3.11 Å", "Ir": "4 B at 2.09 Å, 2 Ir at 2.69 Å, 2 Co at 2.73 Å and 4 Ca at 3.02 Å", "B": "2 Co at 2.07 Å, 2 Ir at 2.09 Å, 1 Rh at 2.12 Å and 3 Ca (1 at 3.03 and 2 at 3.16 Å)"}, "shortest_distances_of_other_pairs_Å": {"Rh–Ir": 3.91}, "lowest_mixture_of_other_formulas": [{"formula": "CaIr2B2", "space_group": "Fddd", "share_of_atoms": 0.455, "formation_energy_eV_per_atom": -0.779, "structure_is_from": "the Materials Project"}, {"formula": "CaCo2B2", "space_group": "I4/mmm", "share_of_atoms": 0.227, "formation_energy_eV_per_atom": -0.346, "structure_is_from": "OQMD"}, {"formula": "CaRh2B2", "space_group": "Fddd", "share_of_atoms": 0.227, "formation_energy_eV_per_atom": -0.696, "structure_is_from": "the Materials Project"}, {"formula": "Co", "share_of_atoms": 0.091}], "energy_above_that_mixture_meV_per_atom": 56}, "structure": {"cell": {"a": 5.371, "b": 9.786, "c": 10.927}, "sites": [["Ca", "8i", 0, 0, 0.3563], ["Co", "8e", 0.25, 0.25, 0], ["Rh", "4a", 0, 0, 0], ["Ir", "8f", 0.25, 0.25, 0.25], ["B", "16m", 0, 0.1678, 0.1233]], "relaxed_in": "r²SCAN", "before_relaxation": {"source": "a calculated one from the Open Quantum Materials Database", "space_group": "Fmmm", "cell": {"a": 5.41, "b": 9.863, "c": 11.006}, "sites": [["Ca", "8i", 0, 0, 0.356], ["Co", "8e", 0.25, 0.25, 0], ["Rh", "4a", 0, 0, 0], ["Ir", "8f", 0.25, 0.25, 0.25], ["B", "16m", 0, 0.1677, 0.1234]]}}, "notes_on_the_results": {"notes": ["The formation energy is relative to fcc Ca, ferromagnetic fcc Co (lower in r²SCAN than its usual form), fcc Rh, fcc Ir and α-rhombohedral B.", "No lower state came from starting with parallel or opposed spins."]}, "run_times": {"relaxation_and_ground_state": ["The learned potential PET-OMat, first guess at the structure, which DFT may not use (11 atoms): 12 s on 4 vCPUs (AMD EPYC).", "r²SCAN single point, 6 runs (11 atoms): from 17 s (96 k-points, spin-polarised) to 41 s (320 k-points, spin-polarised, light settings) on 4 vCPUs (AMD EPYC), summing to 2.6 min.", "r²SCAN single point, 6 runs: from 9 s (11 atoms, 9×9×9 k-mesh) to 1.7 min (22 atoms, 180 k-points, spin-polarised, light settings) on 16 vCPUs (AMD EPYC), summing to 3.4 min.", "r²SCAN relaxation (11 atoms, 256 k-points, 6 steps): 11 s on 16 vCPUs (AMD EPYC).", "r²SCAN single point with band energies (11 atoms, 320 k-points, bands at 264 k-points): 13 s on 16 vCPUs (AMD EPYC).", "r²SCAN single point with density of states (11 atoms, 162 k-points, 1,296-point k-mesh for the density of states): 13 s on 16 vCPUs (AMD EPYC).", "r²SCAN+SOC single point with density of states (11 atoms, 162 k-points, 1,296-point k-mesh for the density of states): 32 s on 16 vCPUs (AMD EPYC).", "Together these used 84 vCPU-minutes."]}}